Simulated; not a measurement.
{"formula": "VAlB", "space_group": "Cmcm", "property": "magnetic ordering temperature, exchange couplings and magnons", "method": {"name": "r²SCAN linear response, with a classical Monte Carlo", "program": "The DFT code and UppASD 6.0.2"}, "notes": ["The spins are turned slightly, with all the electrons free to relax, and the energy is mapped on E = −Σ J e·e over pairs of unit vectors, so a positive J favours parallel spins.", "The model leaves out anisotropy, which can hold a collinear order against a small gain.", "The Curie–Weiss temperature is much rougher than an ordering temperature, and can have the wrong sign where couplings compete.", "A coupling's neighbours are the number of such pairs that an atom of its first site has, on average."], "caution": "Some of these results are doubtful; see the notes after them.", "values": {"curie_temperature_K": null, "mean_field_temperature_K": null, "curie_weiss_temperature_K": 36, "model_keeps_the_order": false, "magnon_bandwidth_meV": null, "mean_spins_with_what_they_induce_μB": {"V": 0.24}, "chief_couplings": [{"pair": "V–V", "distance_Å": 2.79, "neighbours": 2, "J_meV": 1.6}, {"pair": "V–V", "distance_Å": 3.0, "neighbours": 2, "J_meV": 0.68}, {"pair": "V–V", "distance_Å": 3.08, "neighbours": 2, "J_meV": -1.21}, {"pair": "V–V", "distance_Å": 4.15, "neighbours": 4, "J_meV": 0.74}, {"pair": "V–V", "distance_Å": 4.3, "neighbours": 4, "J_meV": 0.9}, {"pair": "V–V", "distance_Å": 5.94, "neighbours": 4, "J_meV": 0.3}, {"pair": "V–V", "distance_Å": 6.0, "neighbours": 2, "J_meV": -0.39}, {"pair": "V–V", "distance_Å": 6.75, "neighbours": 4, "J_meV": 0.17}, {"pair": "V–V", "distance_Å": 6.75, "neighbours": 4, "J_meV": 0.09}, {"pair": "V–V", "distance_Å": 6.75, "neighbours": 4, "J_meV": 0.03}]}, "structure": {"cell": {"a": 3.075, "b": 14.08, "c": 3.002}, "sites": [["V", "4c", 0, 0.0834, 0.25], ["Al", "4c", 0, 0.3063, 0.25], ["B", "4c", 0, 0.4677, 0.25]], "relaxed_in": "r²SCAN", "starting_structure": "a calculated one from the Alexandria database"}, "ground_state": {"method": "r²SCAN", "program": "dft", "energy_above_hull_meV_per_atom": 45, "magnetic_order": "ferromagnetic", "kind_of_order_is_decided_in_this_method": false}, "notes_on_the_results": {"notes": ["No d or f shell in it has a moment of over 0.25 μB, so the model takes the atoms with the largest moments for its spins. Such moments needn't act as rigid spins, so its temperatures may be far off.", "In this calculation it is a metal.", "All of one atom's couplings add up to: V +9.24 meV. The model fades them out between 12 and 24 Å, and each sum is of the faded ones, though the chief couplings are given whole.", "Cooled in UppASD, the model ends in a spiral or canted state, 0.24 meV per spin below this order. That gain is 5.0% of the cooled state's energy. In that state the V–V pairs at 4.30 Å that are parallel in this order have a mean cosine of +0.84, and the V–V pairs at 9.00 Å that are parallel in this order have a mean cosine of −0.14.", "In a classical Monte Carlo (UppASD) the cooled state orders at 25 K, against 37 K in mean field. Since that state isn't the collinear order that was calculated, neither of its temperatures is given as a value. Couplings from small turns may not hold so far from the calculated order, so they suggest only that turning some spins would lower it. In one direction its order has next to no stiffness, since its layers or chains are hardly coupled or since couplings cancel, and a lone layer or chain of such spins never quite orders. So the Monte Carlo's figure is only an estimate: the temperature at which the order spreads across the finite sample that was simulated, or across one of its layers. Whether and where the real crystal orders would depend on its anisotropy and on quantum fluctuations, which are left out.", "The response is on a k-mesh of 1,280 points, with a smearing of 0.1 eV.", "A metal's distant couplings converge slowly. In our test on 142 metals of up to 16 atoms, by the force theorem, a k-mesh 1.5 times as fine, with the couplings faded out by 36 Å, changed the mean-field temperature by a median 1%. It changed those stiffnesses and magnon speeds that we would give as values by a median 3%, and one in ten by over 14%, and it reversed the order's stability against small turns in 9 of the metals.", "The remaining notes are on the crystal's structure and ground state.", "The magnetic order is undecided, since the lowest states are too close to rank with confidence. DFT often gives a metal weak moments that the real one lacks, so this one's may not be real."]}, "run_times": {"this_property": ["r²SCAN single point (6 atoms, 280 k-points, spin-polarised, light settings): 7 s on 4 vCPUs (AMD EPYC).", "r²SCAN single point with exchange couplings (6 atoms, 1,280 k-points, spin-polarised): 8.0 min on 4 vCPUs (Intel Xeon).", "UppASD, classical Heisenberg Monte Carlo temperature scan with the model's ground state (2 spins and 1,788 couplings per cell, supercells of some thousands of spins): 11 min on 4 vCPUs (AMD EPYC).", "Together these used 76 vCPU-minutes."]}}